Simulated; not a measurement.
{"formula": "BaAgSb", "space_group": "P6_3/mmc", "property": "point defect", "of": {"defect": "Ba vacancy"}, "method": {"name": "r²SCAN+rVV10 supercell at one k-point, searched from several starting structures in PBEsol, corrected for its size, and set against HSE06's band edges", "program": "VASP 6.6.1, with our DFT code for the band edges and the permittivity, and pydefect 0.10.1 for the correction", "known_error": "This sort of defect wasn't checked systematically, but donors' levels deeper than 0.1 eV were 0.4 eV from measured ones on average, and anion vacancies' 0.6 eV; formation energies were 0.5 eV off for Schottky and Frenkel pairs, nearly all in halides, and a like calculation of neutral oxygen vacancies was 0.8 eV off."}, "notes": ["Charges from +2 to −2 were calculated, in a supercell of 48 atoms whose images lie 9.7 Å apart. There, at one mean-value k-point, away from Γ, VASP relaxed 17 defect structures with PBEsol, and then, with r²SCAN+rVV10, the best at each charge that the defect held. A relaxation stops, often at its first step in the second functional, once it is predicted to gain under 4 meV more in the first or 8 meV in the second, and that gain is counted. One that runs out of steps may have up to 50 meV left. The size correction (after Kumagai and Oba) uses a static permittivity of 19 to 20 by axis.", "At a charge of 0 or above, the vacancy's holes can bond the anions around it in many ways. So further starting structures brought those anions together, or moved one towards the empty site. The most promising new structures, if any, were also relaxed in r²SCAN+rVV10, and count where it finds them clearly lower. A still lower one isn't ruled out.", "The remaining notes are on the crystal's structure and ground state.", "With spin–orbit coupling a gap in r²SCAN+rVV10 is usually too narrow, so it needn't be nearer the real one than the gap without."], "caution": "Some of these results are doubtful; see the notes after them.", "structure": {"cell": {"a": 4.843, "c": 9.202}, "sites": [["Ba", "2a", 0, 0, 0], ["Ag", "2c", "1/3", "2/3", 0.25], ["Sb", "2d", "1/3", "2/3", 0.75]], "relaxed_in": "r²SCAN+rVV10", "starting_structure": "a calculated one from the Materials Project"}, "values": {"host_band_gap_eV": 0.51, "stable_charges": [0, -1, -2], "transition_levels": [{"charges": "0/-1", "above_valence_band_eV": 0.01, "below_conduction_band_eV": 0.5, "kind": "shallow acceptor"}, {"charges": "-1/-2", "above_valence_band_eV": 0.02, "below_conduction_band_eV": 0.48, "kind": "shallow acceptor"}], "formation_energy_with_fermi_level_at_valence_band_top_eV": {"0": 1.26, "-1": 1.26, "-2": 1.29}, "formation_energy_with_fermi_level_in_mid_gap_eV": 0.78, "growth_for_these_energies": {"favours_the_defect": "most", "chemical_potentials_from_elements_at_0_K_eV": {"Ba": -2.64}, "in_equilibrium_with": ["solid BaAg₂Sb₂ from our own calculations"]}, "opposite_growth": {"chemical_potentials_from_elements_at_0_K_eV": {"Ba": -0.94}, "in_equilibrium_with": ["elemental Ag", "solid Ba₃Sb₂ from our own calculations"], "adds_to_formation_energy_eV": 1.69}}, "ground_state": {"method": "r²SCAN+rVV10", "program": "our DFT code", "energy_above_hull_meV_per_atom": 0, "magnetic_order": "none"}, "notes_on_the_results": {"notes": ["Aligned by the mean electrostatic potential, HSE06's valence-band top lies 0.17 eV below r²SCAN+rVV10's, and its conduction-band bottom 0.16 eV above r²SCAN+rVV10's, whose gap is 0.18 eV with the supercell's settings. These values leave out spin–orbit coupling, which narrows the ground state's gap by 0.16 eV. Unless it is said below, a deep level stays put while those edges move, so its depth changes by that edge's shift.", "The level (0/−1) is shallow: no deeper state of its hole was found by a search that began in PBEsol, and a hydrogen-like model with a calculated band mass of 0.16 free-electron masses binds it by under 0.01 eV. The level (−1/−2) is shallow: no deeper state of its hole was found by a search that began in PBEsol, and a hydrogen-like model with a calculated band mass of 0.16 free-electron masses binds it by roughly 0.022 eV.", "At a charge of −2, its 6 nearest Ag (at first 3.62 Å away) move about 0.1 Å inwards, and its 6 nearest Sb (at first 3.62 Å away) move about 0.05 Å outwards.", "With the Fermi level at the valence-band top, the formation energy is 4.52 eV at a charge of +2 and 3.57 eV at +1. By these runs those charges are never stable, and in a larger cell the defect may not keep them.", "The remaining notes are on the crystal's structure and ground state.", "In r²SCAN+rVV10, a gap as narrow as this crystal's is often half the real one, or less."]}, "run_times": {"this_property": ["Our DFT code, r²SCAN single point, 2 runs (6 atoms): 6 s (75 k-points) and 8 s (256 k-points) on 4 vCPUs (AMD EPYC).", "Our DFT code, r²SCAN single point with band energies, 4 runs (6 atoms): from 5 s (144 k-points, bands at 4 k-points) to 11 s (196 k-points, bands at 84 k-points) on 4 vCPUs (AMD EPYC), summing to 30 s.", "Our DFT code, HSE06 single point (6 atoms, 108 k-points): 20 s on 16 vCPUs (AMD EPYC).", "Our DFT code, r²SCAN DFPT Γ-point phonons, permittivity and Born charges with their ground state (6 atoms, 196 k-points, 726-point k-mesh for the density and further k-points of its own for the field's response): 65 s on 16 vCPUs (AMD EPYC).", "pydefect, finite-size charge corrections, 17 runs: 2 to 4 s each on 4 vCPUs (AMD EPYC), summing to 41 s.", "Its runs, timed or not, include those on the perfect crystal, and any on an element, but not those behind its hull of competing phases."]}}